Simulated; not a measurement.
{"formula": "Yb3GaC", "space_group": "Pm-3m", "property": "magnetic moments under pressure", "method": {"name": "r²SCAN, from cells of slightly less and more volume with the shape and atoms relaxed, at 0 K", "program": "dft", "known_error": "In our tests of r²SCAN on three strongly magnetic metals, the net moment's fall with pressure was within 12% of the measured one in two of them, but three times too small in YFe₂, and in 29 crystals whose d ln m/d ln V was 1 or more, another meta-GGA found no magnetic order in half, and typically differed by a factor of two in the rest."}, "notes": ["The values leave out spin–orbit coupling.", "The remaining notes are on the crystal's structure and ground state.", "r²SCAN binds trivalent Yb too weakly, by about 0.6 eV for each Yb atom beyond its usual error, and divalent YbCl₂ by 0.4, in our tests against measurement. It also puts Yb's filled 4f levels too high, which narrows the gap of a compound of divalent Yb or closes it."], "caution": "Some of these results are doubtful; see the notes after them.", "values": {"log_moment_slope_with_log_volume": -0.72, "hydrostatic_bulk_modulus_GPa": 61.5}, "structure": {"cell": {"a": 4.813}, "sites": [["Yb", "3c", 0, 0.5, 0.5], ["Ga", "1a", 0, 0, 0], ["C", "1b", 0.5, 0.5, 0.5]], "relaxed_in": "r²SCAN", "starting_structure": "a calculated one from the Materials Project"}, "ground_state": {"method": "r²SCAN", "program": "dft", "energy_above_hull_meV_per_atom": 112, "magnetic_order": "ferromagnetic", "kind_of_order_is_decided_in_this_method": false}, "notes_on_the_results": {"notes": ["With 2% less and more volume (steps of 0.02 in ln V), and the shape and atoms relaxed, in the same magnetic order, the pressure changes by +1.28 and −1.18 GPa, which is a bulk modulus of 61.5 GPa.", "The integral of the spin density's size, which is 0.45 μB per atom, changes by +1.37% when squeezed and by −1.51% when stretched, so d ln m/d ln V is −0.72. The net moment changes by +0.032 and −0.034 μB per formula unit.", "Its elastic constants didn't settle whether the structure is mechanically stable, and these results are for it with its symmetry kept.", "The remaining notes are on the crystal's structure and ground state.", "The magnetic order is undecided, since the lowest states are too close to rank with confidence. DFT often gives a metal weak moments that the real one lacks, so this one's may not be real.", "Spin–orbit coupling takes the ground state's density of states at the Fermi level from 2.21 to 3.07 per eV per atom. So large a change may come from a sharp peak, and is then unreliable."]}, "run_times": {"this_property": ["r²SCAN relaxation in a fixed cell, 3 runs (5 atoms, 864 k-points, spin-polarised, 1 step): 17 to 20 s each on 16 vCPUs (AMD EPYC), summing to 54 s."]}}